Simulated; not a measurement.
{"formula": "Ba2HfSnO6", "space_group": "Fm-3m", "property": "infrared spectrum", "method": {"name": "r²SCAN, from the harmonic vibrations at Γ and the Born charges", "program": "dft", "known_error": "In our tests of r²SCAN on 200 measured infrared and Raman lines of 41 crystals, half of the frequencies were within 1.6% and nine in ten within 7%, soft ones worst, but no intensity was compared with a measurement."}, "notes": ["By symmetry, the optical modes are A1g + Eg + 2T2g, seen in Raman spectra alone; 4T1u, seen in infrared spectra alone; and T1g + T2u, seen in neither.", "Only a few kinds of bond are examined in naming a mode's motion, so it may also stretch others.", "The lines are at their harmonic, transverse frequencies. Stability away from Γ wasn't calculated. Intensities are areas, averaged over directions and for a mole of the formula as it's written. A relative one has the largest as 100, and is null where symmetry forbids the line. Only the main shares of the kinetic energy are given.", "The values leave out spin–orbit coupling.", "The remaining notes are on the crystal's structure and ground state.", "The gap in r²SCAN is typically 20 to 30% too narrow, by our tests."], "caution": "Some of these results are doubtful; see the notes after them.", "structure": {"cell": {"a": 8.304}, "sites": [["Ba", "8c", 0.25, 0.25, 0.25], ["Hf", "4a", 0, 0, 0], ["Sn", "4b", 0.5, 0.5, 0.5], ["O", "24e", 0.2505, 0, 0]], "relaxed_in": "r²SCAN", "starting_structure": "a calculated one from the Alexandria database"}, "values": {"infrared_active_lines": 4, "strongest_line_cm-1": 580, "its_intensity_km_per_mol": 3222, "total_intensity_km_per_mol": 9521, "highest_polar_longitudinal_frequency_cm-1": 698, "lines": [{"frequency_cm-1": 93, "symmetry": "T1g", "relative_intensity": null, "raman_active": false, "kinetic_energy": "O 100%"}, {"frequency_cm-1": 113, "symmetry": "T2g", "relative_intensity": null, "raman_active": true, "kinetic_energy": "Ba 100%"}, {"frequency_cm-1": 121, "symmetry": "T1u", "relative_intensity": 23, "raman_active": false, "kinetic_energy": "Ba 59%, Hf 17%"}, {"frequency_cm-1": 222, "symmetry": "T1u", "relative_intensity": 93, "raman_active": false, "kinetic_energy": "Hf 51%, O 41%"}, {"frequency_cm-1": 242, "symmetry": "T2u", "relative_intensity": null, "raman_active": false, "kinetic_energy": "O 100%"}, {"frequency_cm-1": 271, "symmetry": "T1u", "relative_intensity": 79, "raman_active": false, "kinetic_energy": "Sn 62%, O 34%"}, {"frequency_cm-1": 375, "symmetry": "T2g", "relative_intensity": null, "raman_active": true, "kinetic_energy": "O 100%"}, {"frequency_cm-1": 546, "symmetry": "Eg", "relative_intensity": null, "raman_active": true, "kinetic_energy": "O 100%", "motion": "stretches Hf–O and Sn–O"}, {"frequency_cm-1": 580, "symmetry": "T1u", "relative_intensity": 100, "raman_active": false, "kinetic_energy": "O 97%", "motion": "stretches Sn–O and Hf–O"}, {"frequency_cm-1": 784, "symmetry": "A1g", "relative_intensity": null, "raman_active": true, "kinetic_energy": "O 100%", "motion": "stretches Hf–O and Sn–O"}]}, "ground_state": {"method": "r²SCAN", "program": "dft", "energy_above_hull_meV_per_atom": 0, "magnetic_order": "none"}, "notes_on_the_results": {"notes": ["The second strongest line, at 222 cm⁻¹, is 93% as strong as the strongest, so a small error could make them change places.", "The Born charges, as means over directions and each element's atoms, are 2.74 for Ba, 5.44 for Hf, 4.66 for Sn and −2.60 for O. A line's dipole needn't follow from the mean Born charges, since their principal values run from −3.79 to −2.00 for O. A flat surface's strongest phonon polariton, at which the permittivity is −1, lies at 671 cm⁻¹."]}, "run_times": {"this_property": ["r²SCAN DFPT Γ-point phonons, permittivity and Born charges with their ground state (10 atoms, 4×4×4 k-mesh, further k-points of its own for the field's response): 47 s on 4 vCPUs (AMD EPYC)."]}}